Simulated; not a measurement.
{"formula": "NdB6", "space_group": "Pm-3m", "property": "the elastic constants, and the bulk, shear and Young's moduli", "method": {"name": "small strains, starting from the crystal as relaxed in RPBE", "program": "our DFT code", "run_in": "RPBE", "as_run": ["Our DFT code strained the relaxed crystal, in RPBE."], "in_general": "The cell is strained slightly along each independent direction, its atoms are relaxed, and the elastic constants are read from the stresses, in the ground state's own method and magnetic order. The moduli are Hill's means for a dense polycrystal at 0 K. They say how a perfect crystal gives at first, and nothing of when it yields or breaks. Our DFT code, VASP or ABINIT gives the forces and stresses, and our own scripts fit the constants to them. Outside our DFT code they also relax the atoms, and they correct VASP's stress for its cutoff.", "caveats": ["Our PAW files hold the 4f electrons of Nd in the core, as those of a trivalent ion, so its 4f moments and levels are left out unless a method treats that shell by name."]}, "notes": ["Our DFT code strained the relaxed crystal, in RPBE."], "caution": "Some of these results are doubtful; see the notes after them.", "values": {"bulk_modulus_in_GPa": 168, "shear_modulus_in_GPa": 104, "Young's_modulus_in_GPa": 258}, "structure": {"cell": {"a": 4.162}, "sites": [["Nd", "1a", 0, 0, 0], ["B", "6f", 0.1996, 0.5, 0.5]], "relaxed_in": "RPBE", "starting_structure": "a measured one from the Crystallography Open Database"}, "notes_on_the_results": {"notes": ["Elastic constants in GPa (atoms relaxed under strains of about 2%): C₁₁ = 444, C₁₂ = 29.5, C₄₄ = 62.7.", "A polycrystal, by Hill's mean: bulk modulus 168 GPa, shear modulus 104 GPa, Young's modulus 258 GPa, Poisson's ratio 0.24. The crystal is so anisotropic that the mean is only a rough guide, since Reuss's and Voigt's bounds put the shear modulus between 87.0 and 121 GPa."]}, "run_times": {"this_calculation": ["Our DFT code, RPBE relaxation in a fixed cell for the elastic constants, 2 runs (7 atoms, 16×16×16 k-mesh, 5 steps): 10 s each on 16 vCPUs (AMD EPYC)."]}}